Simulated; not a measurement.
{"title": "HBr splitting its H–Br bond, from starts over Y and O, on fluorinated bixbyite Y₂O₃(111), with 3.1 bridging F per nm²", "sort": "an etchant's dissociation", "process": "chemical etching, by neutral molecules or atoms in a vacuum, with no ions, light or solvent", "equation": "the surface + HBr(g) → Br (on 3 Y) + H (on 1 O)", "notation": "A star marks an atom that is bound to the rest of the solid, a dot a dangling bond, and (g) one molecule or atom in the gas.", "surface": "fluorinated bixbyite Y₂O₃(111), with 3.1 bridging F per nm².", "molecules": ["HBr, hydrogen bromide"], "series": [{"series": "A molecule parts over two of the surface's atoms (the proton's relay: none; the surface: fluorinated bixbyite Y₂O₃(111), with 3.1 bridging F per nm²; the atoms to which its halves are drawn: Y and O)", "what_changes": "the etchant", "here": "HBr"}, {"series": "A molecule parts over two of the surface's atoms (the etchant: HBr; the proton's relay: none; the atoms to which its halves are drawn: a cation and O)", "what_changes": "the surface and its site", "here": "fluorinated bixbyite Y₂O₃(111), with 3.1 bridging F per nm²; Y and O"}], "method": {"slab": "The slab was cut from the bulk crystal, with 3 trilayers, of which the lowest is held. Some of the top layer's O were each exchanged for two F, at places that were sought with the learned potential PET-MAD and ranked in r²SCAN+rVV10. Its back has the same ending, which is held too. For this record DFT relaxed all but the 43 held atoms of the slab's 126 (Y₄₈O₆₆F₁₂), in a periodic cell of 14.97 by 14.97 Å at 120° (1.94 nm²) that is 25 Å high. The cell's sides and the held atoms' places were set beforehand, with our DFT code, another plane-wave PAW code.", "dft": "Plane-wave PAW DFT in VASP 6.6.1, with a cutoff of 500 eV, the Γ point alone, Gaussian smearing of 0.01 eV and a dipole correction. Each gas is one molecule in a box, at the same cutoff. The PAW datasets are VASP's Br_GW, F_GW_new, H_GW, O_GW_new and Y_sv, whose projectors are applied in real space on slabs. Structures were converged on r²SCAN+rVV10's own forces, to 0.03 eV/Å unless a doubt says otherwise, by our optimiser, in which a learned potential only chooses the next point. Each energy is then a single point from a fresh start, with its total moment held at a whole number. Where a closed shell on a slab had orbitals that polarise easily, or a narrow gap, a start with opposed moments was tried too, and a triplet if that won, if the gap was narrow or, in r²SCAN+rVV10, if one atom had filled and empty levels close together. A molecule with a small gap was tried at other total moments. Other methods began from r²SCAN+rVV10's moments, and on a slab kept an open shell's total. The lowest state is given, and that search can miss a lower one. The values in HSE06-D3(BJ), rev-vdW-DF2 and RPBE are such single points on r²SCAN+rVV10's structures, and not those methods' own minima or saddles. RPBE has no dispersion term, so can put a state that dispersion binds, as it does a large adsorbed molecule, far too high. Short launches in RPBE start each run, seed its spins, and print the charges of r²SCAN+rVV10's orbitals, which they then hold still. Their energies and forces, of which VASP can warn, aren't used. HSE06's exact exchange is on VASP's coarser grid (PRECFOCK = Fast), which by an estimate puts about 1% of such cases off by 0.02 to 0.05 eV, or over 10% of a small value.", "search": "Paths were searched with the potential PET-MAD (PET-MAD-S 1.6, learned from r²SCAN without spin), with D3(BJ) added. From 4 choices of reacting atoms it relaxed 80 poses with the bonds half made, tried to climb from 16 of them to saddles, and drove the bonds from 10 other starts, and found 10 paths, repeats included. One of the lowest paths was then tried in DFT. A lower path, or another reaction altogether, may exist. Any barrier between the gas and the path's start wasn't searched for in DFT. Beside those counts, a second search from 33 new starts, with another learned potential, offered DFT no further path.", "zero_point_terms": "They are harmonic, from the vibrations of 10 atoms at and around the reacting bonds, with all the others held. DFT's are from central differences of 0.03 Å, which soften the turning of an X–H, so that a free H₂'s or HF's reads up to about 200i cm⁻¹. "}, "known_errors": ["This sort of step hasn't been checked against measurements. Where 17 saddles from the same search were set against experiments, mostly for small molecules on silicon and metals, r²SCAN+rVV10's energy from the gas was off by 0.38 eV on average (70% of their mean size), and too low in 16. These checks, and any counts of repeated searches, are from calculations in our DFT code, another code. The quickest 26 of 28 steps that were searched afresh in both codes had the same sort of outcome, though in one a search found only a part of the path. Their r²SCAN+rVV10 barriers and other energies differed by a mean 0.018 eV (under 2%), and by at most 0.05 eV but for two reaction energies (0.13 and 0.28 eV), whose searches probably found different products. The other 2 weren't compared.", "In a random 44 steps with a whole barrier, a harder search from another seed moved that by a mean 0.04 eV (3%), and lowered no highest saddle by over 0.05 eV, but in two it found only a barrier 0.3 or 0.5 eV (5 or 48%) higher. Of eight with a partial or stray path, it lowered one by 1.05 eV (75% of those barriers' mean). Of 11 with no barrier, it gave a saddle in one. ", "Energies are electronic ones, extrapolated to no smearing, with no zero-point, thermal or entropy terms and no spin–orbit coupling. They hold for this slab and coverage, and the slab's size wasn't varied for this case."], "reacting_bonds": {"mechanism_searched": "The molecule's Br is drawn towards Y, but may end elsewhere. Its H is drawn towards O, but may end elsewhere.", "site_and_mechanism": "over two bonded atoms", "bonds_to_break": ["Br127–H128"], "pairs_that_the_search_drew_together": ["Y96–Br127", "O112–H128"]}, "outcome": "No barrier was found along this path. DFT followed it downhill to the reacted state. It starts 0.23 eV below the reactants apart, with the gas's nearest atom 2.7 Å from one of the surface's.", "values": [{"quantity": "barrier from the path's start to its end", "definition": "No saddle was found, in r²SCAN+rVV10. The other methods didn't test that.", "eV": {"r²SCAN+rVV10": 0.0}}, {"quantity": "reaction energy", "definition": "The energy of the path's end less that of the reactants apart. It's negative where the step releases energy. The product is the minimum in which this path ends, and may not be the lowest.", "eV": {"r²SCAN+rVV10": -2.86, "HSE06-D3(BJ)": -3.0, "rev-vdW-DF2": -2.6, "RPBE": -2.08}, "agreement": "The slab's 3 methods with dispersion agree on the sign, and span 0.40 eV, or 14% of r²SCAN+rVV10's value. RPBE, without dispersion, has the same sign as r²SCAN+rVV10.", "zero_point_term_to_add_eV": {"r²SCAN+rVV10": 0.15}}], "notes": ["A separate search over sites and conformers found no product of this equation alone that lies more than 0.05 eV below this path's."], "states": {"about": "All of these are r²SCAN+rVV10's, unless a key names another method. An atom's number is its place in the cell, and a bonded neighbour is any atom within about 1.3 times the sum of the covalent radii, which at a saddle can be a mere contact. Energies count from the surface before the step, with any arriving gas far away. Stiff vibrations are the harmonic ones above 1300 cm⁻¹, of the atoms around the reacting bonds alone. A slab's gap and edges are those of the whole thin slab at its k-points, surface states and underside included, so they aren't the material's own. Where a molecule has no bound empty level, its LUMO is a state of its box. The dipole is the whole cell's, and is positive where its positive end is on top. Bader's charges are from VASP's smooth valence density, in basins that critic2 found, and in tests lay up to 0.23 e from those of our DFT code (about 6% of Si's, and 10% of H's). ", "in_order": [{"state": "the surface before the step", "is": "a minimum", "bonded_neighbours_Å": {"Y96": "O94 2.23, O112 2.24, O72 2.25, O91 2.26, O93 2.26, F125 2.86", "O112": "Y100 2.16, Y103 2.21, Y96 2.24"}, "bader_charges_e": {"Y96": 2.2, "O112": -1.45}, "gap_eV": {"r²SCAN+rVV10": 4.25, "HSE06-D3(BJ)": 5.15}, "band_edges_from_the_vacuum_eV": {"r²SCAN+rVV10": {"highest_filled": -6.08, "lowest_empty": -1.84}, "HSE06-D3(BJ)": {"highest_filled": -6.79, "lowest_empty": -1.63}}, "dipole_e_Å": 0.04}, {"state": "the arriving gas", "is": "a molecule of HBr", "lengths_Å": {"Br127–H128": 1.42}, "stiff_vibrations_per_cm": [2650], "bonded_neighbours_Å": {"Br127": "H128 1.42", "H128": "Br127 1.42"}, "bader_charges_e": {"Br127": -0.13, "H128": 0.13}, "homo_lumo_gap_eV": {"r²SCAN+rVV10": 6.77, "HSE06-D3(BJ)": 7.31}}, {"state": "the path's start", "is": "no minimum, but the point from which DFT's free relaxation began, as the potential's search placed it", "energy_eV": -0.23, "lengths_Å": {"Br127–H128": 1.43, "Y96–Br127": 4.52, "O112–H128": 2.67}}, {"state": "the path's end", "is": "a minimum", "energy_eV": -2.86, "lengths_Å": {"Br127–H128": 4.32, "Y96–Br127": 3.06, "O112–H128": 0.97}, "stiff_vibrations_per_cm": [3768], "bonded_neighbours_Å": {"Y96": "O94 2.15, O93 2.26, O72 2.28, O91 2.30, O112 2.47, Br127 3.06", "O112": "H128 0.97, Y100 2.38, Y103 2.43, Y96 2.47", "Br127": "Y96 3.06, Y98 3.10, Y97 3.11", "H128": "O112 0.97"}, "bader_charges_e": {"Y96": 2.21, "O112": -1.44, "Br127": -0.78, "H128": 0.65, "sum over the atoms from the gas": -0.14}, "gap_eV": {"r²SCAN+rVV10": 4.29, "HSE06-D3(BJ)": 5.2}, "dipole_e_Å": -0.22, "other_bonds_since_the_reactants": "Y97–Br127 and Y98–Br127 formed"}]}, "structures": {"about": "Positions in Å of the reacting groups and the atoms that hold them, with the vacuum along +z. The minima and saddles are r²SCAN+rVV10's. The slab is periodic in its plane, so two bonded atoms may be printed a cell apart.", "the path's start": "O72 -1.75 9.91 10.90; O91 -4.04 10.66 12.52; O93 0.20 10.64 12.85; O94 -1.84 7.81 12.84; Y96 -1.97 10.01 13.15; Y97 -0.22 6.24 13.13; Y98 2.18 9.64 13.13; Y100 -3.86 12.90 13.22; Y103 0.10 12.89 13.42; O112 -1.95 12.13 13.92; F125 -3.90 8.72 14.54; Br127 -2.25 10.62 17.62; H128 -2.20 11.52 16.51", "the path's end": "O72 -1.72 9.90 10.91; O91 -3.94 10.67 12.60; O93 0.22 10.77 12.80; O94 -1.95 7.81 12.75; Y96 -1.85 9.92 13.19; Y97 -0.28 6.35 13.18; Y98 2.09 9.51 13.19; Y100 -3.97 12.91 13.15; Y103 0.26 12.97 13.37; O112 -1.92 12.20 14.12; F125 -4.03 8.62 14.61; Br127 -0.02 8.64 15.28; H128 -2.00 12.47 15.05"}, "run_times": ["search for the step's paths with the learned potential PET-MAD and D3(BJ) (128 atoms): 774 s on 16 vCPUs (AMD EPYC).", "starts for a second search with the learned potential PET-MAD and D3(BJ) (128 atoms): 487 s on 8 vCPUs (AMD EPYC).", "searches for saddles and their ends with a learned potential, and not DFT (128 atoms): 14 s on one shared H100.", "r²SCAN+rVV10 relaxation in VASP, with the learned potential PET-MAD choosing the steps, 2 runs (126 to 128 atoms): 1,007 to 1,258 s each on 32 vCPUs (AMD EPYC).", "r²SCAN+rVV10 single point in VASP, after a rough start in RPBE, 4 runs (126 to 128 atoms): 513 to 713 s each on 32 vCPUs (AMD EPYC).", "r²SCAN+rVV10 relaxation of a molecule in VASP, with the learned potential PET-MAD choosing the steps (2 atoms): 61 s on 8 vCPUs (AMD EPYC).", "r²SCAN+rVV10 single point of a molecule in VASP, after a rough start in RPBE (2 atoms): 95 s on 8 vCPUs (AMD EPYC).", "r²SCAN+rVV10 search for saddles and their ends in VASP, with the learned potential PET-MAD choosing the steps (128 atoms): 3,749 s on 32 vCPUs (AMD EPYC).", "search for the lowest product with the learned potential PET-MAD and D3(BJ) (128 atoms): 427 s on 16 vCPUs (AMD EPYC).", "rev-vdW-DF2 single point of a molecule in VASP, after a rough start in RPBE (2 atoms): 32 s on 8 vCPUs (AMD EPYC).", "RPBE single point of a molecule in VASP, after a rough start in RPBE (2 atoms): 15 s on 8 vCPUs (AMD EPYC).", "HSE06-D3(BJ) single point of a molecule in VASP, after a rough start in RPBE (2 atoms): 23 s on 8 vCPUs (AMD EPYC).", "rev-vdW-DF2 single point in VASP, after a rough start in RPBE, 2 runs (126 to 128 atoms): 567 to 898 s each on 16 vCPUs (AMD EPYC).", "RPBE single point in VASP, after a rough start in RPBE, 2 runs (126 to 128 atoms): 493 to 747 s each on 16 vCPUs (AMD EPYC).", "HSE06-D3(BJ) single point in VASP, after a rough start in RPBE, 2 runs (126 to 128 atoms): 1,695 to 1,776 s each on 32 vCPUs (AMD EPYC, Intel Xeon).", "r²SCAN+rVV10 force constants by finite differences in VASP, 2 runs (126 to 128 atoms): 8,185 to 13,330 s each on 32 vCPUs (AMD EPYC).", "r²SCAN+rVV10 force constants by finite differences in VASP (2 atoms): 238 s on 8 vCPUs (AMD EPYC)."]}